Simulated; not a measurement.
{"formula": "CsLaTe2", "space_group": "R-3m", "property": "refractive index and optical absorption", "method": {"name": "r²SCAN with spin–orbit coupling, by independent particles, with the shift that would give HSE06's gap without the coupling, and without excitons, local fields or phonons", "program": "dft", "known_error": "In our tests it missed 15 measured gaps of compounds of Tl, Pb or Bi by 0.4 eV on average, mostly too low, and eight refractive indices were 4% too high."}, "notes": ["Each transition is smeared by 0.1 eV, which limits how well an onset is placed.", "r²SCAN misplaces the f levels of La, so the transitions from or to them are unreliable.", "The onsets share the error of HSE06's gap. In our tests on 150 semiconductors to which it gave 1 to 4 eV, HSE06 missed the measured gap by 0.3 eV on average, and was up to about 1 eV too narrow in ionic ones.", "The remaining notes are on the crystal's structure and ground state.", "The gap in r²SCAN+rVV10 is typically 20 to 30% too narrow, by our tests.", "With spin–orbit coupling a gap in r²SCAN+rVV10 is usually too narrow, so it needn't be nearer the real one than the gap without."], "structure": {"cell": {"a": 4.729, "c": 26.561}, "sites": [["Cs", "3a", 0, 0, 0], ["La", "3b", 0, 0, 0.5], ["Te", "6c", 0, 0, 0.2329]], "relaxed_in": "r²SCAN+rVV10", "starting_structure": "a calculated one, made by putting other elements into a structure from the Materials Project or the Crystallography Open Database and relaxing it with the learned potential PET-OMat"}, "values": {"refractive_index_at_long_wavelengths": 2.4, "electronic_permittivity": 5.74, "refractive_index_at_589_nm": 2.69, "refractive_index_at_589_nm_by_polarisation": {"across c": 2.76, "along c": 2.54}, "birefringence_at_long_wavelengths": 0.117, "birefringence_at_589_nm": 0.212, "abbe_number": null, "onset_of_direct_absorption_at_1_per_μm_eV": 2.5, "onset_above_band_gap_eV": 0.54, "onset_of_direct_absorption_at_10_per_μm_eV": 2.76, "direct_absorption_at_589_nm_per_μm": 0, "efficiency_of_an_ideal_solar_cell_0.5_μm_thick_by_direct_absorption_percent": 9.3}, "ground_state": {"method": "r²SCAN+rVV10", "program": "dft", "energy_above_hull_meV_per_atom": 0, "magnetic_order": "none"}, "notes_on_the_results": {"notes": ["Every transition is moved up by 0.36 eV, which without the coupling would make the least direct gap 2.73 eV, as in HSE06. The coupling narrows r²SCAN's least direct gap by 0.24 eV, to 2.14 eV, which the shift makes 2.50 eV. It narrows r²SCAN's band gap by 0.25 eV, and the same change turns the 2.21 eV in HSE06 into 1.95 eV.", "Up to 9 eV, the mean ε₂, smoothed by 0.1 eV, has peaks of 6.1 at 3.3 eV and 8.1 at 5.6 eV.", "The mean index rises by 0.4646 from 656 to 486 nm, for an Abbe number of 3.6, which doesn't count, since the crystal absorbs at or near those wavelengths.", "Sunlight (AM1.5G) offers 15.6 mA/cm² above the band gap of 1.95 eV, of which a film 500 nm thick on a mirror, with no reflection at its front, absorbs 6.2 by direct transitions. With only the radiative loss of a perfect absorber with that gap, a film's efficiency would be 9.3%. With so indirect a gap a real film also absorbs with a phonon's help, as silicon does, and could be far more efficient.", "Without the coupling, by the same functional and shift, absorption would reach 1 per μm at 2.73 eV, which is 0.52 eV above its band gap of 2.21 eV; the index at 589 nm would be 2.65; a film's efficiency would be 6.3%."]}, "run_times": {"this_property": ["r²SCAN single point, 2 runs (4 atoms): 7 s (50 k-points) and 7 s (256 k-points) on 4 vCPUs.", "r²SCAN single point with band energies, 2 runs (4 atoms, 50 k-points): 5 s (bands at 48 k-points) and 10 s (bands at 13 k-points) on 4 vCPUs (Intel Xeon).", "HSE06 single point with band energies (4 atoms, 50 k-points, bands at 2 k-points): 11 s on 16 vCPUs (Intel Xeon).", "r²SCAN+SOC single point with band energies (4 atoms, 50 k-points, with a search for the band edges over many further k-points): 10 s on 16 vCPUs (AMD EPYC).", "r²SCAN+SOC single point with independent-particle optics (4 atoms, 100 k-points, 12,500-point k-mesh for the optics, 134 bands): 4.8 min on 16 vCPUs (AMD EPYC).", "r²SCAN single point with independent-particle optics (4 atoms, 100 k-points, 12,500-point k-mesh for the optics, 67 bands): 47 s on 16 vCPUs (Intel Xeon).", "r²SCAN single point with independent-particle optics (4 atoms, 108 k-points, 67 bands, k·p interpolation between the k-points): 26 s on 4 vCPUs (Intel Xeon).", "Together these used 99 vCPU-minutes."]}}